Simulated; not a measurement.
{"formula": "CdCr2S4", "space_group": "Fd-3m", "property": "relaxed structure and ground state", "method": {"name": "r²SCAN+D4", "program": "dft", "in_general": "The crystal is relaxed with density functional theory in a plane-wave PAW code, using r²SCAN+D4, with spin. That is r²SCAN, a meta-GGA functional, with the D4 correction for dispersion forces. DFT starts from a learned potential's guess (PET-MAD or PET-OMat) where that lies near the starting structure, and from the starting structure too where the guess goes far. A few collinear magnetic orders are tried wherever a moment survives, and the relaxation keeps the starting symmetry unless such an order lowers it. All this is at 0 K, for perfectly ordered crystals, without zero-point energy, spin–orbit coupling or a Hubbard U. D4 adds an attraction between pairs of atoms, whose strength goes by their elements, their numbers of neighbours and their estimated charges, and a term for triples. For many elements the pairs' strength can change abruptly with the number of neighbours, which put steps of up to 40 meV per atom in the energies of their measured crystals as we scaled the cells. Such steps turned up with Be, Na, Mg, K, Ca, Cr, Mn, Fe, Co, Ni, Rb, Sr, Tc, Ru, Pd, In, Sn, Cs, Ba, Eu, Re, Os, Tl and Pb, though seldom with some of them. Smaller ones, of up to about 7 meV per atom, also turned up with some of the other elements, most often Mo and W."}, "notes": ["The dispersion term of r²SCAN+D4 can change abruptly with an atom's number of neighbours. As we scaled measured crystals' cells, this put steps of up to 41 meV per atom in the energies of some with Cr. We didn't check this crystal or its elements' references for such a step. One could make its cell and energy wrong."], "structure": {"origin_choice": 2, "cell": {"a": 10.242}, "sites": [["Cd", "8a", 0.125, 0.125, 0.125], ["Cr", "16d", 0.5, 0.5, 0.5], ["S", "32e", 0.265, 0.265, 0.265]], "relaxed_in": "r²SCAN+D4", "starting_structure": "a measured one from the Crystallography Open Database", "before_relaxation": {"space_group": "Fd-3m", "origin_choice": 2, "cell": {"a": 10.217}, "sites": [["Cd", "8a", 0.125, 0.125, 0.125], ["Cr", "16d", 0.5, 0.5, 0.5], ["S", "32e", 0.2643, 0.2643, 0.2643]]}}, "values": {"volume_Å3_per_atom": 19.19, "density_g_per_cm3": 4.26, "formation_energy_eV_per_atom": -1.046, "band_gap_eV": 1.28, "least_direct_gap_eV": 1.4, "magnetic_order": "ferromagnetic", "net_spin_moment_μB_per_formula_unit": 6.0, "largest_atomic_spin_moment_μB": 2.79}, "measured": ["Measured at an unlisted temperature: a = 10.217 Å (Physik (Berlin) 180, 244, 1992; COD 1541138). The relaxed volume is 0.7% larger. In the measured cell, the relaxed fractional coordinates put every atom within 0.02 Å of its measured place."], "notes_on_the_results": {"notes": ["Relaxed CdCr₂S₄: space group Fd-3m, 14 atoms in the primitive cell, 19.19 Å³ per atom, 4.26 g/cm³", "Neighbours: Cd has 4 S at 2.48 Å [CdS₄ tetrahedron]. Cr has 6 S at 2.42 Å [CrS₆ octahedron, angles 82 to 98°]. S has 3 Cr at 2.42 Å and 1 Cd at 2.48 Å. The shortest Cr–Cr distance is 3.62 Å.", "Formation energy: −1.046 eV per atom, from hcp Cd (space group P6_3/mmc), antiferromagnetic bcc Cr (space group Im-3m) and orthorhombic S₈ (space group Fddd).", "Magnetism: ferromagnetic, with a net moment of 6.00 μB per formula unit (μ₀M = 0.521 T). The moments within atomic spheres, whose radii are about 0.4 of each atom's shortest bond and so grow with it, are Cr 2.79, S −0.07 μB.", "This is the lowest state found from six collinear starts. On the structure relaxed from parallel spins, rougher runs with fewer k-points give the states these energies in meV per Cr, by the share of Cr–Cr pairs that are opposed: parallel, 0; 1/4 at 3.62 Å and half at 6.27 Å, +12.7; 1/3 at 3.62 Å and 2/3 at 6.27 Å, +16.4; 2/3 at 3.62 Å and 1/3 at 6.27 Å, +41. With each relaxed and with the full k-points, the best other state lies 12.3 meV per Cr higher. The gap depends on that small lead: on the k-points of the final runs in r²SCAN+D4, the opposed order at +12.3 meV per Cr has a gap about 0.5 eV wider than this one's. The list leaves out further states, from +49 up.", "Band gap (r²SCAN+D4): 1.28 eV, from the top of the valence bands at a point near k = (0.33, 0.33, 0) in the majority spin to the bottom of the conduction bands at Γ in the other. At their nearest, the two edges' k-points lie 0.29 Å⁻¹ apart. The least direct gap within one spin is 1.40 eV, at Γ. Here k is in the reciprocal axes of the conventional cell."]}, "run_times": {"this_calculation": ["r²SCAN+D4 single point, 10 runs: from 4 s (14 atoms, 3×3×3 k-mesh, light settings) to 51 s (14 atoms, 6×6×6 k-mesh, spin-polarised) on 4 vCPUs, summing to 3.9 min.", "r²SCAN+D4 single point (28 atoms, 108 k-points, spin-polarised): 21 s on 16 vCPUs (AMD EPYC).", "r²SCAN+D4 relaxation, 2 runs (spin-polarised): 19 s (14 atoms, 4×4×4 k-mesh, 5 steps) and 54 s (28 atoms, 25 k-points, 4 steps) on 16 vCPUs.", "r²SCAN+D4 single point with band energies (14 atoms, 6×6×6 k-mesh, bands at 21 k-points, spin-polarised): 13 s on 16 vCPUs (AMD EPYC).", "r²SCAN+D4 single point with band energies (14 atoms, 6×6×6 k-mesh, bands at 9 k-points, spin-polarised): 67 s on 4 vCPUs (AMD EPYC).", "Together these used 49 vCPU-minutes."]}}